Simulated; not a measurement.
{"formula": "SnO2", "space_group": "P4_2/mnm", "property": "the optical frequencies, with the atoms that move in each", "method": {"name": "lattice dynamics at Γ, starting from the crystal as relaxed in vdW-DF-cx", "program": "VASP 6.6.1", "run_in": "vdW-DF-cx", "as_run": ["VASP calculated the vibrations at Γ from displacements in vdW-DF-cx, for the relaxed crystal."], "in_general": "The harmonic frequencies at the zone centre of the primitive cell are calculated in the ground state's own method and magnetic order, for a metal or an insulator. They leave out the longitudinal shift, anharmonicity and the rest of the zone, so they can't show that a crystal is stable. Against 15 or more crystals' measurements, r²SCAN's and HSE06's highest frequency was typically 2 or 3% off, more if soft. Our DFT code gives the force constants, or VASP the forces on displaced atoms, from which our own scripts take them. The scripts impose the crystal's symmetry and the acoustic sum rule, and find the modes."}, "notes": ["VASP calculated the vibrations at Γ from displacements in vdW-DF-cx, for the relaxed crystal."], "structure": {"cell": {"a": 4.773, "c": 3.22}, "sites": [["Sn", "2a", 0, 0, 0], ["O", "4f", 0.3061, 0.3061, 0]], "relaxed_in": "vdW-DF-cx", "starting_structure": "a measured one from the Crystallography Open Database"}, "values": {"lowest_optical_vibration_at_Γ_in_cm⁻¹": 94, "highest_vibration_at_Γ_without_the_longitudinal_shift_in_cm⁻¹": 734}, "notes_on_the_results": {"notes": ["Optical vibrations at Γ in cm⁻¹, each with the element that has the largest share of its kinetic energy: 94 (100% O), 142 (92% Sn), 217 (×2, 80% O), 272 (×2, 94% Sn), 342 (100% O), 446 (79% O), 455 (×2, 100% O), 546 (92% O), 578 (×2, 92% O), 611 (100% O), 734 (100% O). In a polar crystal these are the transverse frequencies.", "Each element's frequency in cm⁻¹, if one of its atoms moved in every primitive cell, all in step, with the other atoms held, as a root mean square over sites and directions: Sn 221 and O 464. That leaves out the forces between an atom and its own copies, the nearest 3.2 Å away, so an atom that moved alone could be far faster. The root mean square of all the frequencies at Γ, with the three acoustic ones as zero, is 400 cm⁻¹."]}, "run_times": {"this_calculation": ["VASP, vdW-DF-cx forces in one displaced cell for Γ phonons, 5 runs (6 atoms, 300 k-points): 63 s to 13 min each on 16 vCPUs (AMD EPYC), summing to 19 min."]}}